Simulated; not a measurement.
{"formula": "Na3Sc2(BO3)3", "space_group": "R-3c", "property": "band gap under pressure", "method": {"name": "r²SCAN, from cells of slightly less and more volume with the shape and atoms relaxed, at 0 K", "program": "dft", "known_error": "In our tests of r²SCAN on nine mostly stiff crystals without moments, the gap's dE/d ln V was on average 1.0 eV from the measured one and its dE/dP 7 meV per GPa, though a soft crystal's error per GPa can be many times that."}, "notes": ["The remaining notes are on the crystal's structure and ground state.", "The gap in r²SCAN is typically 20 to 30% too narrow, by our tests."], "caution": "Some of these results are doubtful; see the notes after them.", "structure": {"cell": {"a": 8.579, "c": 20.017}, "sites": [["Na", "18e", 0.3326, 0, 0.25], ["Sc", "12c", 0, 0, 0.1726], ["B", "18e", 0.6597, 0, 0.25], ["O", "18e", 0.8207, 0, 0.25], ["O", "36f", 0.0303, 0.2204, 0.1251]], "relaxed_in": "r²SCAN", "starting_structure": "a measured one from the Crystallography Open Database"}, "values": {"gap_slope_with_pressure_meV_per_GPa": 13.3, "gap_slope_with_log_volume_eV": -1.45, "least_direct_gap_slope_with_log_volume_eV": -1.45, "hydrostatic_bulk_modulus_GPa": 109}, "ground_state": {"method": "r²SCAN", "program": "dft", "energy_above_hull_meV_per_atom": 4, "band_gap_eV": 4.25, "magnetic_order": "none"}, "notes_on_the_results": {"notes": ["With 2% less and more volume (steps of 0.02 in ln V), and the shape and atoms relaxed, the pressure changes by +2.24 and −2.12 GPa, which is a bulk modulus of 109 GPa. Each 1% of volume changes a by 0.35% and c by 0.30%.", "The r²SCAN gap changes by +26 meV when squeezed and by −32 meV when stretched, so dE/d ln V is −1.45 eV and dE/dP is 13.3 meV per GPa.", "The gap stays direct, so the least direct gap has nearly the same slope.", "Its elastic constants didn't settle whether the structure is mechanically stable, and these results are for it with its symmetry kept."]}, "run_times": {"this_property": ["r²SCAN relaxation in a fixed cell, 5 runs (34 atoms, 98 k-points): from 11 s (3 steps) to 31 s (5 steps) on 16 vCPUs, summing to 93 s.", "r²SCAN single point with band energies, 3 runs (34 atoms, 3×3×3 k-mesh): from 5 s (bands at 13 k-points) to 6 s (bands at 24 k-points) on 16 vCPUs (AMD EPYC), summing to 17 s.", "Together these used 29 vCPU-minutes."]}}